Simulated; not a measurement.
{"formula": "Ca2MgSbO6", "space_group": "P2_1/c", "property": "dielectric response", "method": {"name": "PBEsol perturbation theory, at 0 K", "program": "dft", "known_error": "In our tests of PBEsol on magnetic insulators, nearly all with a U, the electronic permittivity was typically 17% above the measured one (17 crystals, whose mean errors ran from 5 to 40%), and the static one typically 15% off, mostly too high, and at worst by about 43% (19, many measured at room temperature)."}, "notes": ["HSE06, or a U, can also open a gap in a crystal that is really a metal, and an insulator's response then doesn't apply to it.", "The remaining notes are on the crystal's structure and ground state.", "r²SCAN can give a metal moments that are too large, or that the real one lacks, and can choose the wrong order."], "caution": "Some of these results are doubtful; see the notes after them.", "structure": {"cell": {"a": 5.478, "b": 5.64, "c": 9.398, "beta": 124.52}, "sites": [["Ca", "4e", 0.2288, 0.053, 0.7459], ["Mg", "2a", 0, 0, 0], ["Sb", "2d", 0.5, 0, 0.5], ["O", "4e", 0.1646, 0.2001, 0.4531], ["O", "4e", 0.2503, 0.7161, 0.4465], ["O", "4e", 0.3516, 0.0304, 0.2546]], "relaxed_in": "r²SCAN", "starting_structure": "a calculated one from the Alexandria database"}, "values": {"static_permittivity": null, "electronic_permittivity": null, "ionic_permittivity": null, "refractive_index": null, "principal_refractive_indices": null, "birefringence": null, "reflectance_below_the_gap": null, "electronic_polarisability_Å3_per_formula_unit": null, "static_permittivity_tensor": null, "electronic_permittivity_tensor": null, "born_charges_e": null, "infrared_active_frequencies_cm-1": null, "permittivity_that_each_adds": null, "other_optical_frequencies_cm-1": null, "highest_polar_longitudinal_frequency_cm-1": null}, "ground_state": {"method": "r²SCAN", "program": "dft", "energy_above_hull_meV_per_atom": 75, "magnetic_order": "ferromagnetic", "kind_of_order_is_decided_in_this_method": false}, "notes_on_the_results": {"notes": ["No permittivity is given. In r²SCAN the gap is under 0.3 eV, so the crystal was relaxed again in PBEsol. These results are for that crystal, and the structure that is given is the one from which it began. The new cell is 0.2% smaller. In PBEsol the crystal has no gap, so it screens a steady field completely.", "The crystal has no gap in r²SCAN, and a separate run found one of 0.29 eV in HSE06. That gap is without spin–orbit coupling, which could narrow or close it.", "The remaining notes are on the crystal's structure and ground state.", "The magnetic order is undecided, since the lowest states are too close to rank with confidence.", "The crystal's carriers and moments are those of holes in its anions' p bands. A functional without exact exchange spreads such holes too far, and so can a hybrid on the same symmetric structure. A real crystal would probably trap them, on single anions or in bonds between two, and not be a magnetic metal."]}, "run_times": {"this_property": ["PBEsol single point (20 atoms, 36 k-points, spin-polarised): 21 s on 4 vCPUs (Intel Xeon).", "PBEsol single point (20 atoms, 378 k-points, spin-polarised): 30 s on 16 vCPUs (Intel Xeon).", "PBEsol relaxation (20 atoms, 160 k-points, spin-polarised, 5 steps): 26 s on 16 vCPUs (Intel Xeon).", "PBEsol single point with band energies, 2 runs (20 atoms, 378 k-points, spin-polarised): 34 s (bands at 20 k-points) and 63 s (bands at 272 k-points) on 16 vCPUs (Intel Xeon).", "Together these used 42 vCPU-minutes."]}}